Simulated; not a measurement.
{"formula": "Cs2HgPuCl6", "space_group": "Pmmn", "property": "orbital make-up of the electronic states", "method": {"name": "r²SCAN+rVV10, with Löwdin's projections of the states", "program": "our DFT code", "known_error": "In our tests on 61 crystals, our DFT code and VASP agreed within 0.05 eV on a centre and 1 point on a share nine times in ten, but another choice of orbitals often changes a share by 10 to 60% of itself, and typically moves a centre by 0.1 eV, or by 0.3 for an early metal's d and 0.7 for a metal's p."}, "notes": ["Our DFT code projects the states on free atoms' orbitals, made orthogonal by Löwdin's method, and our own script averages over energy, so counts and shares are approximate.", "A shell's centre is the mean energy of the middle 80% of its filled states, over all its element's atoms, and its marks are the means around their 10% and 90% points. Its count includes its share of the bonds, so a formally empty shell has one too.", "Energies are from the valence-band top, and states are counted down to −12 eV, or −17 for Cs 5p, Hg 5d, Pu 6d and Cl 3p. A shell may have gaps between its marks, so its centre is a mean and needn't be a level. Weight in a distant band can pull a mark far out, and the centre too.", "In reality the 5f states of Pu are much changed by spin–orbit coupling and by correlation, which are left out, so their figures are only a rough guide.", "The shares of the highest filled and the lowest empty state are means over any states that are degenerate with them. Those within 0.3 eV can differ, since a flatter band nearby can outweigh that state.", "The empty d shell of Cs isn't projected on, so the other atoms' shares take in part of that weight.", "The d shell of Pu is wide enough to take in part of the neighbours' states, so its weight in the filled states can be too high.", "These states are calculated without spin–orbit coupling, which would split Cs 5p and Hg 5d.", "The remaining notes are on the crystal's structure and ground state.", "A partly filled 5f shell has several states in r²SCAN, and a calculation can end in one that is up to 0.1 eV per atom above the lowest, with another gap and another ranking of the magnetic orders.", "r²SCAN puts the filled 5f levels of plutonium too high and the empty ones too low, so the real gap may be much wider than r²SCAN's, as it was by 1.5 to 2 eV in our tests of three dioxides.", "r²SCAN+rVV10 can choose the wrong magnetic order, or give one to a crystal that really has none."], "caution": "Some of these results are doubtful; see the notes after them.", "values": {"filled_shells": {"Cs 5p": {"electrons_per_atom": 6.0, "centre_eV": -7.64, "lower_mark_eV": -7.7, "upper_mark_eV": -7.6}, "Hg 5d": {"electrons_per_atom": 10.0, "centre_eV": -4.31, "lower_mark_eV": -4.4, "upper_mark_eV": -3.9}, "Pu 6d": {"electrons_per_atom": 2.2, "centre_eV": null, "lower_mark_eV": null, "upper_mark_eV": -2.9}, "Pu 5f": {"electrons_per_atom": 4.9, "centre_eV": -1.63, "lower_mark_eV": -2.8, "upper_mark_eV": -0.7}, "Cl 3p": {"electrons_per_atom": 5.4, "centre_eV": -2.65, "lower_mark_eV": -3.7, "upper_mark_eV": -1.8}}, "shares_within_0.3_eV_of_the_valence_band_top_percent": {"Cl 3p": 15, "Pu 5f": 13, "Pu 6d": 2, "the rest": 71}, "shares_within_0.3_eV_of_the_conduction_band_bottom_percent": {"Pu 5f": 82, "Cl 3p": 14, "the rest": 4}, "shares_of_the_highest_filled_state_percent": {"Pu 5f": 23, "Cl 3p": 15, "Pu 6d": 1, "the rest": 60}, "shares_of_the_lowest_empty_state_percent": {"Pu 5f": 91, "Cl 3p": 7, "the rest": 1}}, "structure": {"origin_choice": 2, "cell": {"a": 7.413, "b": 11.139, "c": 9.282}, "sites": [["Cs", "4e", 0.25, 0.011, 0.1997], ["Hg", "2a", 0.25, 0.25, 0.6713], ["Pu", "2b", 0.25, 0.75, 0.8176], ["Cl", "4e", 0.25, 0.5157, 0.8231], ["Cl", "4f", 0.4935, 0.25, 0.3721], ["Cl", "4f", 0.5007, 0.25, 0.9842]], "relaxed_in": "r²SCAN+rVV10", "starting_structure": "a calculated one from the Alexandria database"}, "ground_state": {"method": "r²SCAN+rVV10", "program": "our DFT code", "energy_above_hull_meV_per_atom": 113, "magnetic_order": "antiferromagnetic"}, "notes_on_the_results": {"notes": ["Part of Pu 6d lies far down, among the s bands, which pull its lower mark down to −14.9 eV, and can pull its centre too, which comes out at −6.01 eV, so neither is given as a value.", "The highest energy at which Cs 5p holds most of the states is −7.55 eV, and the next band begins 3.05 eV above that.", "The rest of the states lies in shells that aren't named, such as most elements' outer s, or in no orbital, as between the atoms. At the valence-band top it is so large that the named shells are a poor description. Most metals' empty p shells aren't projected on, so their neighbours' counts and shares take in part of that weight.", "The remaining notes are on the crystal's structure and ground state.", "The crystal's strongest bonds, judged by their lengths, formed layers before its relaxation, and now form a three-dimensional network.", "The ground state's moments on plutonium are the spins alone, without the orbital moments that spin–orbit coupling brings. The real moments on plutonium, and their order, may be quite different, or they may vanish.", "The ground state's band edges weren't searched for again with spin–orbit coupling, so its gap with that may be too wide."]}, "run_times": {"this_property": ["Our DFT code, r²SCAN+rVV10 single point with density of states (40 atoms, 36 k-points, 120-point k-mesh for the density of states, spin-polarised): 7.0 min on 16 vCPUs (Intel Xeon)."]}}